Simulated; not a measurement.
{"material": "ZrGeTe", "space_group": "P4/nmm (129)", "method": "Plane-wave PAW DFT in our DFT code, on a perfect, fully ordered crystal, which may really be disordered, or stable only at another pressure or temperature. The main method, r²SCAN, relaxed it at 0 K within its space group, and searched its primitive cell for a lower electronic or magnetic state. Its Fermi surface is in r²SCAN, PBEsol, LAK (the meta-GGA of Lebeda, Aschebrock and Kümmel), HSE06 and r²SCAN with spin–orbit coupling, all from that structure and any moments, with no further search. Spin–orbit coupling is left out unless it's named. The interpolated bands were cut into sheets at a row of energies, for a thermal mean at 295 K, and Chambers's formula was summed over the electrons' semiclassical orbits on them, without magnetic breakdown. Except in any section on phonons, the scattering isn't calculated. Every state is assumed to have either the same mean free path λ or the same relaxation time, whose size then cancels from the weak-field Hall coefficient. In r²SCAN with spin–orbit coupling the sheets are the program's coarser ones, since the run with the usual ones failed. The Hall tensors for assumed scattering in r²SCAN with spin–orbit coupling, at 295 K, and any bands' parts of them, come instead from further runs, in which our own code summed the weak-field limit of Chambers's formula over the sheets' triangles, with no orbits. Those sheets were cut at the usual accuracy, though in r²SCAN with spin–orbit coupling without the program's optional refinement.", "definitions": "The Hall tensor R is that of E = (R B) × J, and is negative for electrons. Its mean is a third of its trace. The Hall density is 1/|eR|, from that mean, and counts the carriers only for a single round pocket. ρλ is the resistivity times an equal path, and its mean is that of the mean conductivity. The Hall mobility is the size of the mean R over the mean resistivity, so in an anisotropic metal it mixes directions. It's left out where the anisotropy is extreme, or puts it above the mobility for every choice of axes. The ballistic conductance is per area of the named plane. x lies along a, y in the plane of a and b, and z at right angles to both.", "tests": "Our tests, as shares of a Hall tensor's largest component (or of 0.5e-10 m³/C, if that is more), for assumed scattering: in the main method, finer meshes and sheets moved about 4,000 metals' tensors at 0 K by a median 0.3%, about one in 100 by over 10%, and the worst by 56%. Our own sum over the triangles stands in for the orbits where the usual sheets failed, where ρλ differs over tenfold between directions, or where the tensors at 0 and 295 K lie very far apart. In PBEsol, VASP with BoltzTraP2 repeated 131 cells of up to 8 atoms within a median 2.5% for equal paths and 5% for equal times, though a tenth were over about 20% off, and the worst 73%. The finer settings moved the mean transverse magnetoresistance at 100 T nm by a median 0.3% of itself and up to 20%, where it's over 0.001%. HSE06's k-mesh is twice as coarse as the others', and neither it nor the phonons' meshes were tested.", "lab_check": "Our Hall coefficients missed their lab check, which was fixed beforehand for equal paths. In 15 nonmagnetic compounds at room temperature, two of them silicides and none an aluminide, the main method's differed from the measured ones by a median 59%, with one sign wrong, and 5 of 14 elements' signs were wrong too. For equal times the compounds' differed by 57%, with no sign wrong. With the phonons' own scattering they differed by 39%, with no sign wrong, in the 14 that gave a value. Most of the measurements are of films or were read off figures, and three doubtful ones were left out. Other studies of three of our worst misses, which we looked for only afterwards, differ from those used by up to tenfold and lie nearer to ours, so these figures may overstate our errors up to twofold.", "doubts": ["Some of these results are doubtful; see the notes after them."], "with_the_phonons'_scattering": "Its phonons weren't calculated, so its stability is unchecked too.", "Hall_coefficient_at_295_K_for_assumed_scattering_1e-10_m3_C": {"r²SCAN": {"equal_mean_free_paths": {"field along a": -19.9, "field along c": 1.66, "mean": -12.7}, "equal_relaxation_times": {"field along a": -7.76, "field along c": 2.15, "mean": -4.46}}, "PBEsol": {"equal_mean_free_paths": {"field along a": -21.2, "field along c": 2.04, "mean": -13.5}, "equal_relaxation_times": {"field along a": -9.45, "field along c": 3.14, "mean": -5.25}}, "LAK": {"equal_mean_free_paths": {"field along a": -19.6, "field along c": 1.6, "mean": -12.6}, "equal_relaxation_times": {"field along a": -7.52, "field along c": 2.08, "mean": -4.32}}, "HSE06": {"equal_mean_free_paths": {"field along a": -20.7, "field along c": 1.71, "mean": -13.2}, "equal_relaxation_times": {"field along a": -7.98, "field along c": 2.08, "mean": -4.63}}, "r²SCAN with spin–orbit coupling": {"equal_mean_free_paths": {"field along a": -21.5, "field along c": 1.84, "mean": -13.7}, "equal_relaxation_times": {"field along a": -9.51, "field along c": 2.59, "mean": -5.47}}}, "its_mean_for_equal_paths": {"sign": "All 5 methods with a value have it negative, though they share that assumption.", "range_across_methods_1e-10_m3_C": 1.1, "as_percent_of_their_mean_size": 8.4}, "from_that_mean": {"r²SCAN": {"sign": "as of electrons", "Hall_density_1e22_per_cm3": 0.491, "Hall_density_per_atom": 0.117, "Hall_mobility_for_each_nm_of_path_cm2_V_s": 4.06}, "PBEsol": {"sign": "as of electrons", "Hall_density_1e22_per_cm3": 0.463, "Hall_density_per_atom": 0.111, "Hall_mobility_for_each_nm_of_path_cm2_V_s": 4.28}, "LAK": {"sign": "as of electrons", "Hall_density_1e22_per_cm3": 0.497, "Hall_density_per_atom": 0.119, "Hall_mobility_for_each_nm_of_path_cm2_V_s": 4.0}, "HSE06": {"sign": "as of electrons", "Hall_density_1e22_per_cm3": 0.472, "Hall_density_per_atom": 0.113, "Hall_mobility_for_each_nm_of_path_cm2_V_s": 4.15}, "r²SCAN with spin–orbit coupling": {"sign": "as of electrons", "Hall_density_1e22_per_cm3": 0.456, "Hall_density_per_atom": 0.109, "Hall_mobility_for_each_nm_of_path_cm2_V_s": 4.27}}, "by_band_in_r²SCAN_for_equal_paths": {"about": "The bands near the Fermi level, upwards in energy, but for those with next to no part. Two that a screw axis sticks together on a face of the zone count as one.", "bands": [{"percent_of_the_conductivity": 46.2, "part_of_the_mean_Hall_coefficient_1e-10_m3_C": 11.8}, {"percent_of_the_conductivity": 53.8, "part_of_the_mean_Hall_coefficient_1e-10_m3_C": -24.5}]}, "magnetoresistance": {"about": "The rise of the resistivity in a field, in % and to no finer than 0.001, for equal paths. It depends only on the field times the path. A mean is over fields and currents along x, y and z. These values have no lab check.", "transverse_mean": {"r²SCAN": {"100 T nm": 3.8, "1000 T nm": 120.0}, "PBEsol": {"100 T nm": 3.4, "1000 T nm": 120.0}, "LAK": {"100 T nm": 3.9, "1000 T nm": 130.0}, "HSE06": {"100 T nm": 3.9, "1000 T nm": 130.0}, "r²SCAN with spin–orbit coupling": {"100 T nm": 3.7, "1000 T nm": 120.0}}, "longitudinal_mean": {"r²SCAN": {"100 T nm": 2.9, "1000 T nm": 56.0}, "PBEsol": {"100 T nm": 2.7, "1000 T nm": 56.0}, "LAK": {"100 T nm": 3.0, "1000 T nm": 55.0}, "HSE06": {"100 T nm": 3.0, "1000 T nm": 54.0}, "r²SCAN with spin–orbit coupling": {"100 T nm": 2.7, "1000 T nm": 54.0}}, "in_r²SCAN_at_100_T_nm": {"field along x": {"current along x": 1.3, "current along y": 1.5, "current along z": 5.9}, "field along y": {"current along x": 1.5, "current along y": 1.3, "current along z": 5.9}, "field along z": {"current along x": 4.1, "current along y": 4.1, "current along z": 6.3}}}, "Fermi_surface": {"r²SCAN": {"rho_lambda_1e-16_ohm_m2": {"along a": 22.3, "along c": 167.0, "mean": 31.4}, "mean_speed_1e5_m_s": 7.56, "ballistic_conductance_1e15_S_m2": {"(001)": 0.0742, "(100)": 0.302, "(110)": 0.279, "(101)": 0.286, "(111)": 0.271}}, "PBEsol": {"rho_lambda_1e-16_ohm_m2": {"along a": 22.6, "along c": 145.0, "mean": 31.5}, "mean_speed_1e5_m_s": 6.89, "ballistic_conductance_1e15_S_m2": {"(001)": 0.0815, "(100)": 0.299, "(110)": 0.277, "(101)": 0.283, "(111)": 0.269}}, "LAK": {"rho_lambda_1e-16_ohm_m2": {"along a": 22.3, "along c": 169.0, "mean": 31.4}, "mean_speed_1e5_m_s": 7.69, "ballistic_conductance_1e15_S_m2": {"(001)": 0.0733, "(100)": 0.302, "(110)": 0.28, "(101)": 0.286, "(111)": 0.271}}, "HSE06": {"rho_lambda_1e-16_ohm_m2": {"along a": 22.6, "along c": 170.0, "mean": 31.8}, "mean_speed_1e5_m_s": 8.45, "ballistic_conductance_1e15_S_m2": {"(001)": 0.0721, "(100)": 0.297, "(110)": 0.275, "(101)": 0.282, "(111)": 0.267}}, "r²SCAN with spin–orbit coupling": {"rho_lambda_1e-16_ohm_m2": {"along a": 22.8, "along c": 174.0, "mean": 32.0}, "mean_speed_1e5_m_s": 7.35, "ballistic_conductance_1e15_S_m2": {"(001)": 0.0724, "(100)": 0.294, "(110)": 0.275, "(101)": 0.279, "(111)": 0.267}}}, "at_0_K": {"Hall_coefficient_1e-10_m3_C": {"r²SCAN": {"equal_mean_free_paths": {"field along a": -20.5, "field along c": 1.74, "mean": -13.1}, "equal_relaxation_times": {"field along a": -8.5, "field along c": 2.18, "mean": -4.94}}}, "largest_change_of_a_component_with_finer_meshes_and_sheets_in_r²SCAN": {"equal_mean_free_paths": {"1e-10_m3_C": 0.004, "percent_of_the_largest_component": 0.0}, "equal_relaxation_times": {"1e-10_m3_C": 0.014, "percent_of_the_largest_component": 0.2}}}, "copper_calculated_likewise": {"Hall_coefficient_at_295_K_1e-10_m3_C": {"with_the_phonons'_scattering": {"r²SCAN": -0.399, "PBEsol": -0.389, "RPBE": -0.477}, "equal_mean_free_paths": {"r²SCAN": -0.357, "PBEsol": -0.358, "LAK": -0.35, "HSE06": -0.375}, "equal_relaxation_times": {"r²SCAN": -0.452, "PBEsol": -0.453, "LAK": -0.444, "HSE06": -0.472}}, "transverse_magnetoresistance_at_100_T_nm_percent": {"r²SCAN": 0.027, "PBEsol": 0.027, "LAK": 0.027, "HSE06": 0.028}}, "structure_in_r²SCAN": {"conventional_cell": {"lengths_A": [3.7629, 3.7629, 10.1205], "angles_deg": [90.0, 90.0, 90.0]}, "primitive_vectors_A": [[3.7629, 0.0, 0.0], [0.0, 3.7629, 0.0], [0.0, 0.0, 10.1205]], "fractional_sites": [["Zr", 0.5, 0.0, 0.2135], ["Zr", 0.0, 0.5, 0.7865], ["Ge", 0.0, 0.0, 0.0], ["Ge", 0.5, 0.5, 0.0], ["Te", 0.5, 0.0, 0.6564], ["Te", 0.0, 0.5, 0.3436]]}, "notes_on_the_results": {"doubts": ["In r²SCAN its ρλ differs 7.5-fold between directions, so a polycrystal's Hall coefficient can lie far from this mean."]}, "run_times": ["r²SCAN relaxation of the crystal, with a search for lower electronic states, in our DFT code (6 atoms): 48 s on 32 vCPUs (AMD EPYC).", "r²SCAN Fermi sheets at 295 K, with their orbits in a magnetic field, in our DFT code (6 atoms): 106 s on 16 vCPUs (AMD EPYC).", "r²SCAN Fermi sheets at 0 K, with their orbits in a magnetic field, in our DFT code, 2 runs (6 atoms): 19 to 105 s each on 16 vCPUs (Intel Xeon).", "PBEsol Fermi sheets at 295 K, with their orbits in a magnetic field, in our DFT code (6 atoms): 122 s on 16 vCPUs (AMD EPYC).", "LAK Fermi sheets at 295 K, with their orbits in a magnetic field, in our DFT code (6 atoms): 90 s on 16 vCPUs (Intel Xeon).", "HSE06 Fermi sheets at 295 K, with their orbits in a magnetic field, in our DFT code (6 atoms): 95 s on 16 vCPUs (AMD EPYC).", "r²SCAN with spin–orbit coupling Fermi sheets at 295 K, with their orbits in a magnetic field, in our DFT code, in which at least one calculation stopped for want of memory: 69 s on 16 vCPUs (AMD EPYC).", "r²SCAN with spin–orbit coupling Fermi sheets at 295 K, with their orbits in a magnetic field, in our DFT code (6 atoms): 27 s on 16 vCPUs (AMD EPYC).", "r²SCAN with spin–orbit coupling Fermi sheets at 295 K, for the sum over their triangles, in our DFT code (6 atoms): 44 s on 16 vCPUs (AMD EPYC)."]}